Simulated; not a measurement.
{"formula": "AgCd2AlTe4", "space_group": "I-42m", "property": "point defect", "of": {"defect": "In on Cd's site"}, "method": {"name": "HSE06 supercell at one k-point, with the atoms held where r²SCAN+rVV10 left them after a search in PBEsol, and corrected for its size", "program": "VASP 6.6.1, with our DFT code for the band gap and the permittivities, and pydefect 0.10.1 for the correction", "known_error": "Twenty donors' levels were 0.13 eV from measured ones on average, but the eight deeper than 0.1 eV were 0.3 off and the worst 1.2."}, "notes": ["Charges from +1 to −1 were calculated, in a supercell of 48 atoms whose images lie 11.9 Å apart. There, at one mean-value k-point, away from Γ, VASP relaxed eight defect structures with PBEsol, and then, with r²SCAN+rVV10, the best at each charge that the defect held. A relaxation stops, often at its first step in the second functional, once it is predicted to gain under 4 meV more in the first or 8 meV in the second, and that gain is counted. One that runs out of steps may have up to 50 meV left. The size correction (after Kumagai and Oba) uses a static permittivity of 9.9 to 10.2 by axis.", "The remaining notes are on the crystal's structure and ground state.", "r²SCAN+rVV10 puts Cu's and Ag's filled d levels too high, so such a compound's gap is typically 0.6 to 1.1 eV too narrow, and can close.", "With spin–orbit coupling a gap in r²SCAN+rVV10 is usually too narrow, so it needn't be nearer the real one than the gap without."], "caution": "Some of these results are doubtful; see the notes after them.", "values": {"host_band_gap_eV": 1.82, "stable_charges": [1, -1], "further_charges_may_be_stable": true, "transition_levels": [{"charges": "+1/-1", "above_valence_band_eV": 1.7, "below_conduction_band_eV": 0.13}]}, "structure": {"cell": {"a": 6.43, "c": 12.526}, "sites": [["Ag", "2a", 0, 0, 0], ["Cd", "4d", 0, 0.5, 0.25], ["Al", "2b", 0, 0, 0.5], ["Te", "8i", 0.2391, 0.2391, 0.3825]], "relaxed_in": "r²SCAN+rVV10", "starting_structure": "a calculated one, made by putting other elements into a structure from the Materials Project or the Crystallography Open Database and relaxing it with the learned potential PET-OMat"}, "ground_state": {"method": "r²SCAN+rVV10", "program": "our DFT code", "energy_above_hull_meV_per_atom": 1, "magnetic_order": "none"}, "notes_on_the_results": {"notes": ["VASP then ran HSE06 on four of the defect's structures and on the perfect cell, with the atoms held. Those are the states that were stable in r²SCAN or might become so, and the hybrid hasn't tested any other charge. The valence-band top is the perfect cell's highest level, moved by r²SCAN's step from its k-point to the true top, and the gap of 1.8 eV is HSE06's by our DFT code. These values leave out spin–orbit coupling, which narrows the ground state's gap by 0.20 eV.", "As the Fermi level rises through the gap, the defect's charge goes from +1 to −1. (+1/−1) lies 1.70 eV above the valence-band top and 0.13 eV below the conduction-band bottom. It takes more than one electron at once, but there the charge 0 lies 0.06 eV higher, so near that a negative U isn't shown.", "Counting from the valence-band top, the study from r²SCAN+rVV10's energies, in the same gap, has (+1/0) at 1.54 eV; (0/−1) unsettled at 1.65 eV. That study's energy at a charge of 0 isn't plain r²SCAN's, whose self-interaction tends to spread a carrier. The trapped electron's energy is taken from its orbital, as calculated in the same structure without that carrier. Not all of that study's levels are settled.", "At a charge of +1, it has 4 Te at 2.81 Å, where Cd had 4 Te at 2.82 Å. At a charge of −1, it has 1 Ag at 2.96 Å, 3 Te at 3.00 to 3.03 Å, 1 Cd at 3.20 Å and 1 Al at 3.28 Å, where Cd had 4 Te at 2.82 Å (of which 1 Te is now 4.39 Å away), and lies 2.0 Å off the site.", "At a charge of −1 it has moved so far that it is really an interstitial beside a vacancy. Only the nearest neighbours are listed, so longer bonds may be left out."]}, "run_times": {"this_property": ["Our DFT code, r²SCAN single point, 2 runs (8 atoms): 5 s (32 k-points) and 8 s (147 k-points) on 4 vCPUs.", "Our DFT code, r²SCAN single point with band energies, 3 runs (8 atoms): from 6 s (32 k-points, bands at 3 k-points) to 9 s (75 k-points, bands at 4 k-points) on 4 vCPUs, summing to 24 s.", "Our DFT code, HSE06 single point with band energies (8 atoms, 75 k-points, bands at 1 k-point): 62 s on 16 vCPUs (AMD EPYC).", "Our DFT code, r²SCAN DFPT Γ-point phonons, permittivity and Born charges with their ground state (8 atoms, 5×5×5 k-mesh, further k-points of its own for the field's response): 63 s on 16 vCPUs (AMD EPYC).", "pydefect, finite-size charge corrections, 14 runs: 2 to 3 s each on 4 vCPUs, summing to 35 s.", "Its runs, timed or not, include those on the perfect crystal, and the semilocal search for the defect's structures."]}}